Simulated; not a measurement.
{"formula": "Ni2Zn", "space_group": "C2/m", "property": "relaxed structure and formation energy", "method": {"name": "r²SCAN", "program": "dft", "known_error": "On magnetic metals in our tests, it missed measured formation enthalpies by 0.08 eV per atom and volumes by 2% on average. Its competing phases and elements may have used any of our builds. Put on one zero, their energies agreed within 0.13 meV per atom in nine of ten, but about one magnetic run in fifty ended in another state."}, "notes": ["A learned potential took the relaxation's first steps, and DFT finished it. No distortion of lower symmetry was looked for, except any that an order of spins or orbitals brings, so the crystal may be unstable against one.", "The hull is built from a list of measured and predicted phases of these elements, in the same method. Most of those were relaxed by a learned potential and then loosely by DFT, which in a few left the potential's cell as it was.", "In our tests the cohesive energies of 22 transition metals missed by 0.4 eV per atom on average, and a compound carries its elements' errors in proportion.", "The states at the Fermi level are averaged over about 0.1 eV.", "A label such as Ni1 counts that element's sites, in the structure's order.", "The formation energy is relative to ferromagnetic fcc Ni and hcp Zn."], "caution": "Some of these results are doubtful; see the notes after them.", "values": {"formation_energy_eV_per_atom": -0.132, "energy_above_hull_meV_per_atom": 38, "cohesive_energy_eV_per_atom": 3.72, "band_gap_eV": 0.0, "states_at_fermi_level_per_eV_per_atom": 0.65, "unenhanced_sommerfeld_coefficient_mJ_per_K2_per_mol_of_atoms": 1.54, "density_g_per_cm3": 9.05, "volume_Å3_per_atom": 11.18, "magnetic_order": "ferromagnetic", "kind_of_order_is_decided_in_this_method": true, "net_moment_μB_per_formula_unit": 0.55, "dimensions_of_bonding": 3, "is_polar": false, "nearest_neighbours_Å": {"Ni–Ni": 2.44, "Ni–Zn": 2.48}, "neighbours": {"Ni1": "6 Ni at 2.48 to 2.63 Å and 6 Zn (2 at 2.48 and 4 at 2.50 Å) [cuboctahedron]", "Ni2": "9 Ni at 2.44 to 2.56 Å and 3 Zn (2 at 2.49 and 1 at 2.51 Å) [cuboctahedron]", "Zn": "9 Ni at 2.48 to 2.51 Å and 3 Zn (2 at 2.56 and 1 at 2.66 Å) [cuboctahedron]"}, "lowest_mixture_of_other_formulas": [{"formula": "NiZn", "space_group": "P4/mmm", "share_of_atoms": 0.667, "formation_energy_eV_per_atom": -0.254, "structure_is_from": "the Materials Project"}, {"formula": "Ni", "share_of_atoms": 0.333}], "energy_above_that_mixture_meV_per_atom": 38}, "structure": {"cell": {"a": 12.796, "b": 2.564, "c": 4.268, "beta": 106.55}, "sites": [["Ni", "4i", 0.0844, 0, 0.2615], ["Ni", "4i", 0.2504, 0, 0.7433], ["Zn", "4i", 0.4145, 0, 0.2348]], "relaxed_in": "r²SCAN", "before_relaxation": {"source": "a calculated one from the Alexandria database", "space_group": "C2/m", "cell": {"a": 12.97, "b": 2.596, "c": 4.343, "beta": 107.25}, "sites": [["Ni", "4i", 0.0845, 0, 0.2599], ["Ni", "4i", 0.2506, 0, 0.7437], ["Zn", "4i", 0.4142, 0, 0.2359]]}}, "notes_on_the_results": {"notes": ["Another structure of this formula, one built by analogy with a form of Pd₂Zn, in space group Pnma, lies 9 meV per atom below the crystal. That structure has a formation energy of −0.140 eV per atom and 11.2 Å³ per atom, and is listed with 12 atoms in its primitive cell. On its own mesh of k-points, that structure's gap is zero in r²SCAN.", "DFT often gives a metal weak moments that the real one lacks, so this one's may not be real."]}, "run_times": {"relaxation_and_ground_state": ["The learned potential PET-OMat, first guess at the structure, which DFT may not use (6 atoms): 10 s on 4 vCPUs (AMD EPYC).", "r²SCAN single point, 6 runs (6 atoms): from 26 s (162 k-points, spin-polarised) to 73 s (750 k-points, spin-polarised, light settings) on 4 vCPUs (Intel Xeon), summing to 4.7 min.", "r²SCAN single point, 18 runs (spin-polarised): from 8 s (6 atoms, 972 k-points, light settings) to 45 s (24 atoms, 240 k-points, light settings) on 16 vCPUs, summing to 5.6 min.", "r²SCAN relaxation, 4 runs (spin-polarised): from 11 s (6 atoms, 630 k-points, 5 steps) to 47 s (12 atoms, 800 k-points, 4 steps) on 16 vCPUs, summing to 1.9 min.", "r²SCAN single point (6 atoms, 675 k-points, spin-polarised, light settings): 14 min on 4 vCPUs (Intel Xeon).", "r²SCAN single point with band energies, 2 runs (6 atoms, 1,600 k-points, bands at 427 k-points, spin-polarised): 18 to 22 s each on 16 vCPUs (AMD EPYC).", "Together these used 3.5 vCPU-hours."]}}